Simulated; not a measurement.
{"formula": "Ba2GaSbAs", "space_group": "P2_1/m", "property": "relaxed structure and formation energy", "method": {"name": "r²SCAN+rVV10", "program": "dft"}, "notes": ["A learned potential took the relaxation's first steps, and DFT finished it. No distortion of lower symmetry was looked for, except any that an order of spins or orbitals brings, so the crystal may be unstable against one.", "The values with spin–orbit coupling rest on a further run, with no atom moved. All the others leave it out.", "The hull is built from a list of measured and predicted phases of these elements, in the same method. Most of those were relaxed by a learned potential and then loosely by DFT, which in a few left the potential's cell as it was.", "The states at the Fermi level are averaged over about 0.1 eV.", "A label such as Ba1 counts that element's sites, in the structure's order.", "Our list of phases has no other structure of this formula, so none was compared."], "structure": {"cell": {"a": 7.658, "b": 4.573, "c": 10.308, "beta": 107.31}, "sites": [["Ba", "2e", 0.2092, 0.25, 0.4003], ["Ba", "2e", 0.2511, 0.25, 0.9767], ["Ga", "2e", 0.5164, 0.25, 0.7176], ["Sb", "2e", 0.6826, 0.25, 0.2948], ["As", "2e", 0.8342, 0.25, 0.8317]], "relaxed_in": "r²SCAN+rVV10", "before_relaxation": {"source": "a calculated one from the Alexandria database", "space_group": "P2_1/m", "cell": {"a": 7.785, "b": 4.726, "c": 10.307, "beta": 107.19}, "sites": [["Ba", "2e", 0.2112, 0.25, 0.4001], ["Ba", "2e", 0.248, 0.25, 0.9775], ["Ga", "2e", 0.512, 0.25, 0.7306], ["Sb", "2e", 0.677, 0.25, 0.2972], ["As", "2e", 0.833, 0.25, 0.8278]]}}, "values": {"formation_energy_eV_per_atom": -1.028, "energy_above_hull_meV_per_atom": 87, "cohesive_energy_eV_per_atom": 3.7, "band_gap_eV": 0.0, "states_at_fermi_level_per_eV_per_atom": 0.42, "unenhanced_sommerfeld_coefficient_mJ_per_K2_per_mol_of_atoms": 0.98, "density_g_per_cm3": 5.21, "volume_Å3_per_atom": 34.47, "magnetic_order": "none", "formation_energy_with_spin_orbit_eV_per_atom": -1.03, "band_gap_with_spin_orbit_eV": 0.0, "states_at_fermi_level_with_spin_orbit_per_eV_per_atom": 0.42, "dimensions_of_bonding": 3, "is_polar": false, "nearest_neighbours_Å": {"Ga–As": 2.37, "Ga–Sb": 2.73, "Ba–As": 3.1}, "neighbours": {"Ba1": "2 As at 3.25 Å, 3 Ga (1 at 3.41 and 2 at 3.56 Å) and 3 Sb (2 at 3.77 and 1 at 3.85 Å) [1 more Sb at 4.08 Å]", "Ba2": "3 As (1 at 3.10 and 2 at 3.21 Å), 3 Sb (2 at 3.76 and 1 at 3.90 Å) and 3 Ga (1 at 3.81 and 2 at 3.87 Å)", "Ga": "1 As at 2.37 Å and 2 Sb at 2.73 Å", "Sb": "2 Ga at 2.73 Å (114° apart) and 6 Ba at 3.76 to 3.90 Å [1 more Ba at 4.08 Å]", "As": "1 Ga at 2.37 Å and 5 Ba (1 at 3.10, 2 at 3.21 and 2 at 3.25 Å) [AsGaBa₅ octahedron, angles 77 to 103°]"}, "lowest_mixture_of_other_formulas": [{"formula": "Ba3GaSb3", "space_group": "Pnma", "share_of_atoms": 0.467, "formation_energy_eV_per_atom": -1.123, "structure_is_from": "the Materials Project"}, {"formula": "Ba3GaAs3", "space_group": "Pnma", "share_of_atoms": 0.311, "formation_energy_eV_per_atom": -1.243, "structure_is_from": "the Materials Project"}, {"formula": "Ba7Ga4As9", "space_group": "Pmmn", "share_of_atoms": 0.148, "formation_energy_eV_per_atom": -1.121, "structure_is_from": "the Materials Project"}, {"formula": "BaGa4", "space_group": "I4/mmm", "share_of_atoms": 0.074, "formation_energy_eV_per_atom": -0.527, "structure_is_from": "the Materials Project"}], "energy_above_that_mixture_meV_per_atom": 87}, "notes_on_the_results": {"notes": ["Through its 2 As, Ba1 shares an edge with 1 Ba, and corners with 6 Ba (Ba–As–Ba 89 to 163°). Through its 3 As, Ba2 shares edges with 3 Ba, and corners with 6 Ba (Ba–As–Ba 91 to 163°). That count leaves out Ga and Sb.", "The formation energy is relative to bcc Ba, α-Ga, rhombohedral Sb and grey As.", "No moments survive from a start with parallel spins."], "on_the_method": {"known_error": "On compounds with a large volume per atom in our tests, it missed measured formation enthalpies by 0.06 eV per atom and volumes by 1.7% on average. Its competing phases and elements may have used any of our builds. Put on one zero, their energies agreed within 0.13 meV per atom in nine of ten, but about one magnetic run in fifty ended in another state."}}, "run_times": {"relaxation_and_ground_state": ["The learned potential PET-MAD, first guess at the structure, which DFT may not use (10 atoms): 11 s on 4 vCPUs (AMD EPYC).", "r²SCAN+rVV10 single point, 2 runs (10 atoms): 11 s (96 k-points, light settings) and 47 s (32 k-points, spin-polarised) on 4 vCPUs (AMD EPYC).", "r²SCAN+rVV10 single point, 2 runs (10 atoms): 12 s (96 k-points, spin-polarised, light settings) and 15 s (270 k-points) on 16 vCPUs (AMD EPYC).", "r²SCAN+rVV10 relaxation (10 atoms, 120 k-points, 8 steps): 28 s on 16 vCPUs (AMD EPYC).", "r²SCAN+rVV10 single point with band energies (10 atoms, 140 k-points, bands at 216 k-points): 14 s on 16 vCPUs (AMD EPYC).", "r²SCAN+rVV10 single point with density of states (10 atoms, 70 k-points, 560-point k-mesh for the density of states): 15 s on 16 vCPUs (AMD EPYC).", "r²SCAN+rVV10+SOC single point with density of states (10 atoms, 70 k-points, 560-point k-mesh for the density of states): 58 s on 16 vCPUs (AMD EPYC).", "Together these used 42 vCPU-minutes."]}}